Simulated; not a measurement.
{"formula": "Sc2Ti2O7", "space_group": "C2/m", "property": "shifts of the vibrations at Γ with pressure", "method": {"name": "harmonic modes at Γ, from force constants by perturbation theory in r²SCAN, in cells with 2% less and more volume, with the shape and atoms relaxed", "program": "The DFT code, with our own scripts for the modes and their slopes", "known_error": "In our tests on 14 insulators without moments, half of 62 measured slopes, all under 10 cm⁻¹ per GPa, were met within 0.4, and nine in ten within 1.1."}, "notes": ["A Grüneisen parameter is −d ln ν/d ln V, and a slope is that times the frequency over the bulk modulus, both at zero pressure and 0 K.", "In our tests, two codes' Grüneisen parameters differed by up to 0.15 for lines above 170 cm⁻¹, and mostly by up to 0.4 for those from 90 to 150, and none under 90 was compared. For a line near 90 cm⁻¹ that pressure softens fast, they were −5.9 and −4.4.", "Polar modes are taken at their transverse frequencies.", "The cell's angles change too, so the axes' changes needn't add up to the volume's.", "The remaining notes are on the crystal's structure and ground state.", "In a wide-gap oxide of Ti, V, Nb, Ta, Mo or W, the gap in r²SCAN is typically 0 to 15% below the measured edge of absorption, by our tests."], "values": {"highest_mode_slope_cm-1_per_GPa": 6.3, "highest_mode_gruneisen_parameter": 1.01, "least_gruneisen_parameter_of_modes_from_50_cm-1": -4.2, "modes": [{"frequency_cm-1": 103, "symmetry": "Bg", "allowed_in": "Raman", "gruneisen_parameter": -4.2, "slope_cm-1_per_GPa": -3.0, "kinetic_energy_and_motion": "O 75%, Ti 24%"}, {"frequency_cm-1": 150, "symmetry": "Au", "allowed_in": "infrared", "gruneisen_parameter": -1.1, "slope_cm-1_per_GPa": -1.1, "kinetic_energy_and_motion": "O 93%"}, {"frequency_cm-1": 158, "symmetry": "Bu", "allowed_in": "infrared", "gruneisen_parameter": -3.1, "slope_cm-1_per_GPa": -3.4, "kinetic_energy_and_motion": "O 91%"}, {"frequency_cm-1": 193, "symmetry": "Bu", "allowed_in": "infrared", "gruneisen_parameter": 1.03, "slope_cm-1_per_GPa": 1.4, "kinetic_energy_and_motion": "Ti 53%, Sc 31%, O 16%"}, {"frequency_cm-1": 206, "symmetry": "Bg", "allowed_in": "Raman", "gruneisen_parameter": 1.02, "slope_cm-1_per_GPa": 1.5, "kinetic_energy_and_motion": "Sc 90%"}, {"frequency_cm-1": 215, "symmetry": "Ag", "allowed_in": "Raman", "gruneisen_parameter": 0.7, "slope_cm-1_per_GPa": 1.1, "kinetic_energy_and_motion": "O 45%, Sc 30%, Ti 25%"}, {"frequency_cm-1": 221, "symmetry": "Au", "allowed_in": "infrared", "gruneisen_parameter": -1.49, "slope_cm-1_per_GPa": -2.3, "kinetic_energy_and_motion": "O 93%"}, {"frequency_cm-1": 247, "symmetry": "Bg", "allowed_in": "Raman", "gruneisen_parameter": 0.9, "slope_cm-1_per_GPa": 1.6, "kinetic_energy_and_motion": "Sc 61%, Ti 20%, O 19%"}, {"frequency_cm-1": 263, "symmetry": "Bu", "allowed_in": "infrared", "gruneisen_parameter": -0.9, "slope_cm-1_per_GPa": -1.7, "kinetic_energy_and_motion": "O 88%"}, {"frequency_cm-1": 310, "symmetry": "Ag", "allowed_in": "Raman", "gruneisen_parameter": 1.06, "slope_cm-1_per_GPa": 2.3, "kinetic_energy_and_motion": "O 50%, Sc 46%"}, {"frequency_cm-1": 319, "symmetry": "Bu", "allowed_in": "infrared", "gruneisen_parameter": 1.66, "slope_cm-1_per_GPa": 3.7, "kinetic_energy_and_motion": "O 55%, Sc 44%"}, {"frequency_cm-1": 334, "symmetry": "Bg", "allowed_in": "Raman", "gruneisen_parameter": 2.11, "slope_cm-1_per_GPa": 4.9, "kinetic_energy_and_motion": "O 95%"}, {"frequency_cm-1": 335, "symmetry": "Au", "allowed_in": "infrared", "gruneisen_parameter": 2.59, "slope_cm-1_per_GPa": 6.1, "kinetic_energy_and_motion": "Sc 57%, O 27%, Ti 16%"}, {"frequency_cm-1": 346, "symmetry": "Ag", "allowed_in": "Raman", "gruneisen_parameter": 0.29, "slope_cm-1_per_GPa": 0.7, "kinetic_energy_and_motion": "O 74%, Ti 24%"}, {"frequency_cm-1": 352, "symmetry": "Ag", "allowed_in": "Raman", "gruneisen_parameter": 0.85, "slope_cm-1_per_GPa": 2.1, "kinetic_energy_and_motion": "O 51%, Ti 43%"}, {"frequency_cm-1": 364, "symmetry": "Au", "allowed_in": "infrared", "gruneisen_parameter": 0.68, "slope_cm-1_per_GPa": 1.7, "kinetic_energy_and_motion": "O 88%"}, {"frequency_cm-1": 390, "symmetry": "Bu", "allowed_in": "infrared", "gruneisen_parameter": 1.94, "slope_cm-1_per_GPa": 5.3, "kinetic_energy_and_motion": "Sc 46%, O 43%"}, {"frequency_cm-1": 400, "symmetry": "Bu", "allowed_in": "infrared", "gruneisen_parameter": 0.85, "slope_cm-1_per_GPa": 2.4, "kinetic_energy_and_motion": "O 87%"}, {"frequency_cm-1": 413, "symmetry": "Bg", "allowed_in": "Raman", "gruneisen_parameter": 1.65, "slope_cm-1_per_GPa": 4.8, "kinetic_energy_and_motion": "O 51%, Sc 29%, Ti 20%"}, {"frequency_cm-1": 424, "symmetry": "Ag", "allowed_in": "Raman", "gruneisen_parameter": 1.46, "slope_cm-1_per_GPa": 4.3, "kinetic_energy_and_motion": "O 48%, Ti 37%, Sc 15%"}, {"frequency_cm-1": 437, "symmetry": "Bg", "allowed_in": "Raman", "gruneisen_parameter": 1.82, "slope_cm-1_per_GPa": 5.6, "kinetic_energy_and_motion": "O 75%, Sc 18%"}, {"frequency_cm-1": 511, "symmetry": "Ag", "allowed_in": "Raman", "gruneisen_parameter": 0.68, "slope_cm-1_per_GPa": 2.4, "kinetic_energy_and_motion": "O 55%, Ti 44%"}, {"frequency_cm-1": 532, "symmetry": "Au", "allowed_in": "infrared", "gruneisen_parameter": 1.1, "slope_cm-1_per_GPa": 4.1, "kinetic_energy_and_motion": "O 77%, Ti 23%"}, {"frequency_cm-1": 570, "symmetry": "Bu", "allowed_in": "infrared", "gruneisen_parameter": 1.85, "slope_cm-1_per_GPa": 7.4, "kinetic_energy_and_motion": "O 64%, Ti 34%; stretches Ti–O"}, {"frequency_cm-1": 620, "symmetry": "Bu", "allowed_in": "infrared", "gruneisen_parameter": 1.58, "slope_cm-1_per_GPa": 6.9, "kinetic_energy_and_motion": "O 85%; stretches Ti–O"}, {"frequency_cm-1": 656, "symmetry": "Ag", "allowed_in": "Raman", "gruneisen_parameter": 1.66, "slope_cm-1_per_GPa": 7.6, "kinetic_energy_and_motion": "O 81%, Ti 19%; stretches Ti–O"}, {"frequency_cm-1": 659, "symmetry": "Au", "allowed_in": "infrared", "gruneisen_parameter": 1.29, "slope_cm-1_per_GPa": 6.0, "kinetic_energy_and_motion": "O 84%, Ti 16%; stretches Ti–O"}, {"frequency_cm-1": 723, "symmetry": "Bg", "allowed_in": "Raman", "gruneisen_parameter": 1.12, "slope_cm-1_per_GPa": 5.7, "kinetic_energy_and_motion": "O 77%, Ti 22%; stretches Ti–O"}, {"frequency_cm-1": 813, "symmetry": "Ag", "allowed_in": "Raman", "gruneisen_parameter": 0.89, "slope_cm-1_per_GPa": 5.0, "kinetic_energy_and_motion": "O 95%; stretches Ti–O"}, {"frequency_cm-1": 886, "symmetry": "Bu", "allowed_in": "infrared", "gruneisen_parameter": 1.01, "slope_cm-1_per_GPa": 6.3, "kinetic_energy_and_motion": "O 96%; stretches Ti–O"}], "bulk_modulus_GPa": 143, "percent_change_of_axes_for_1_percent_of_volume": {"a": 0.15, "b": 0.54, "c": 0.35}}, "structure": {"cell": {"a": 6.364, "b": 8.892, "c": 5.171, "beta": 100.38}, "sites": [["Sc", "4g", 0, 0.3126, 0], ["Ti", "4i", 0.2542, 0, 0.395], ["O", "2c", 0, 0, 0.5], ["O", "4i", 0.4318, 0, 0.7315], ["O", "8j", 0.2288, 0.1724, 0.1996]], "relaxed_in": "r²SCAN", "starting_structure": "a calculated one from the Materials Project"}, "ground_state": {"method": "r²SCAN", "program": "dft", "energy_above_hull_meV_per_atom": 10, "magnetic_order": "none"}, "notes_on_the_results": {"notes": ["A separate calculation of its harmonic spectrum, by frozen waves, found no imaginary mode at its own wavevectors."]}, "run_times": {"this_property": ["r²SCAN relaxation in a fixed cell, 7 runs (11 atoms, 288 k-points): from 9 s (2 steps) to 17 s (5 steps) on 16 vCPUs (AMD EPYC), summing to 91 s.", "r²SCAN DFPT Γ-point phonons with their ground state, 3 runs (11 atoms, 75 k-points): 15 to 19 s each on 16 vCPUs, summing to 50 s.", "Together these used 38 vCPU-minutes."]}}